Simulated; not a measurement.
{"formula": "TlFe2Se2", "space_group": "Cmcm", "property": "magnetocrystalline anisotropy and orbital moments", "method": {"name": "r²SCAN with spin–orbit coupling, by second variation with a local stand-in for r²SCAN's exchange–correlation kernel in the spins' response", "program": "dft", "known_error": "On insulators with first-row d³ or high-spin d⁵ ions in our tests, it missed the measured anisotropy by up to 0.35 meV per magnetic atom."}, "notes": ["These values belong to the calculated collinear order, which may well not be the real one, and another order would have others.", "With so heavy an element, second variation can be a third off a self-consistent result.", "The finest k-mesh has 288 points, with 234 empty bands and a smearing of 0.05 eV.", "An element's sites are numbered as they come in the structure.", "The remaining notes are on the crystal's structure and ground state.", "The ground state's band edges weren't searched for again with spin–orbit coupling, so its gap with that may be too wide. The ground state's two gaps alone don't show whether spin–orbit coupling has inverted the bands.", "In square sheets of Fe in tetrahedra, r²SCAN gives moments that are too large, and often a gap. Real crystals with such sheets are mostly metals, with smaller moments or, as in FeSe and LiFeAs, no magnetic order.", "r²SCAN can choose the wrong magnetic order, or give one to a crystal that really has none.", "r²SCAN puts the magnetic metals Cr, Fe and Co too low in energy beside many of their compounds, so this crystal's energy above the hull may be too high."], "caution": "Some of these results are doubtful; see the notes after them.", "values": {"anisotropy_constant_MJ_per_m3": null}, "structure": {"cell": {"a": 5.534, "b": 14.499, "c": 5.436}, "sites": [["Tl", "4c", 0, 0.2464, 0.25], ["Fe", "8e", 0.2264, 0, 0], ["Se", "4c", 0, 0.5989, 0.25], ["Se", "4c", 0, 0.8839, 0.25]], "relaxed_in": "r²SCAN", "starting_structure": "a calculated one from the Materials Project"}, "ground_state": {"method": "r²SCAN", "program": "dft", "energy_above_hull_meV_per_atom": 26, "magnetic_order": "antiferromagnetic", "kind_of_order_is_decided_in_this_method": false}, "notes_on_the_results": {"notes": ["None of the figures below is given as a value, since r²SCAN gives its sheets of Fe a gap and moments that are probably false, and with those it orders FeTe at ten times its measured temperature.", "Spin–orbit coupling is added to the collinear state by second variation. In r²SCAN the spin moments within atomic spheres are Fe ±3.04, Se2 ±0.09 μB. Without spin–orbit coupling, and on a rough k-mesh, the gap is about 0.3 eV.", "The easiest direction comes out as c. Spins along [1 −0.08 0] cost 0.205 meV per magnetic atom more, and along [0.53 1 0], the hardest, 0.379. The barrier between the first two is K = 0.60 MJ/m³, to within about 0.01 from the k-points and their smearing. In our tests on insulators semilocal functionals have missed by as much as this K, so which direction is easiest is in some doubt.", "In meV per magnetic atom, the energy along [1 −0.08 0] less that along c is made of +0.104 from spin–orbit coupling in second variation and +0.100 from the dipolar fields of every atom's moment, an anion's too (without a sample's shape). Half the change in each element's spin–orbit energy is Tl +0.113, Fe −0.049, Se +0.082. That splits what two elements cause together equally between them, and would add up to the first part if second order were exact. Here the shares add up to +0.146, which is far from it, so they are at best a rough guide to which element causes the anisotropy.", "Orbital moments within atomic spheres, in second variation, with the spins along c and then along [1 −0.08 0], and positive where parallel to the atom's spin: Fe 0.059 and 0.064; Se2 0.000 and −0.003 μB.", "In the calculated order, spins are parallel out to 2.72 Å, and opposed in all of the Fe–Fe pairs at 3.03 Å and in none at 3.70 Å. The real crystal's pattern can be another.", "The remaining notes are on the crystal's structure and ground state.", "The crystal's relaxation began in space group I4/mmm with 5 atoms in the primitive cell, and didn't keep that symmetry.", "The magnetic order is undecided, since the states that were compared may fill their orbitals differently."]}, "run_times": {"this_property": ["r²SCAN single point with force-theorem magnetic anisotropy, 2 runs (20 atoms, 36 k-points, spin-polarised): 2.3 min and 22 min (288-point k-mesh for the non-self-consistent bands) on 16 vCPUs (AMD EPYC).", "pymatgen, Ewald sums of magnetic dipoles: 1 s on 4 vCPUs (Intel Xeon).", "Together these used 6.4 vCPU-hours."]}}